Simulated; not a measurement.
{"formula": "Ca3Ag4Ge4", "space_group": "Immm", "property": "surface energy and work function", "of": {"face": "(1 1 4)", "termination": "Ag, with Ge at 0.52 Å beneath it as cut"}, "method": {"name": "r²SCAN on a slab", "program": "dft", "known_error": "In our r²SCAN tests, work functions were 0.2 eV too low on average and up to 0.7 (37 faces of 16 crystals), and five elements' mean surface energies within 21% of measurement; compounds' are untested."}, "notes": ["The surface stress is rough: in our test on one face of a metal, it went from 0.8 to 1.9 N/m with the mesh and the thickness.", "The cut breaks 13.6 Ca–Ag (3.17 to 3.59 Å), 11.3 Ca–Ge (3.12 to 3.22 Å), 9.1 Ag–Ge (2.64 to 2.72 Å) and 1.1 Ca–Ca (3.66 Å) bonds per nm², for the two new faces together.", "The slab is bare and stoichiometric. A learned potential (PET-OMat) chose its cut and starting positions, from which r²SCAN relaxed it. A reconstruction may have been missed, and no other thickness was tried."], "structure": {"cell": {"a": 4.391, "b": 7.219, "c": 14.538}, "sites": [["Ca", "2a", 0, 0, 0], ["Ca", "4j", 0.5, 0, 0.3742], ["Ag", "8l", 0, 0.3047, 0.33], ["Ge", "4h", 0, 0.1744, 0.5], ["Ge", "4i", 0, 0, 0.2202]], "relaxed_in": "r²SCAN", "starting_structure": "a calculated one from the Alexandria database", "slab": {"atoms": 44, "thickness_A": 10.4, "surface_cell": {"a": 8.45, "b": 10.45, "gamma": 88.1}}}, "values": {"surface_energy_J_per_m2": 0.84, "work_function_eV": 3.8, "tensile_surface_stress_averaged_over_directions_N_per_m": 0.4, "outer_atoms_move_out_from_slab_middle_A": {"Ag": -0.63}}, "ground_state": {"method": "r²SCAN", "program": "dft", "energy_above_hull_meV_per_atom": 37, "magnetic_order": "none"}, "run_times": {"this_property": ["The learned potential PET-OMat, first guess at the structure, which DFT may not use (11 atoms): 10 s on 4 vCPUs (Intel Xeon).", "The learned potential PET-OMat, screening and relaxations of candidate slabs, 3 runs (at most 112 atoms): from 42 s (1 face) to 4.6 min (13 faces) on 16 vCPUs (AMD EPYC), summing to 6.4 min.", "r²SCAN relaxation in a fixed cell, 4 runs (cell with vacuum): from 20 s (22 atoms, 45 k-points, 5 steps) to 80 s (44 atoms, 20 k-points, 6 steps) on 16 vCPUs (AMD EPYC), summing to 3.5 min.", "r²SCAN single point, 8 runs: from 50 s (11 atoms, 936 k-points) to 3.5 min (44 atoms, 56 k-points, cell with vacuum) on 16 vCPUs, summing to 13 min.", "Together these used 6.2 vCPU-hours.", "These runs were for 4 cuts of its faces together."]}}